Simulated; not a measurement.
{"formula": "Y2ZnAs", "space_group": "Amm2", "property": "relaxed structure and formation energy", "method": {"name": "r²SCAN", "program": "dft", "known_error": "On compounds other than oxides and halides in our tests, it missed measured formation enthalpies by 0.06 eV per atom and volumes by 1.6% on average. Its competing phases and elements may have used any of our builds. Put on one zero, their energies agreed within 0.13 meV per atom in nine of ten, but about one magnetic run in fifty ended in another state."}, "notes": ["A learned potential took the relaxation's first steps, and DFT finished it. No distortion of lower symmetry was looked for, except any that an order of spins or orbitals brings, so the crystal may be unstable against one.", "The hull is built from a list of measured and predicted phases of these elements, in the same method. Most of those were relaxed by a learned potential and then loosely by DFT, which in a few left the potential's cell as it was.", "In our tests the cohesive energies of 22 transition metals missed by 0.4 eV per atom on average, and a compound carries its elements' errors in proportion.", "The states at the Fermi level are averaged over about 0.1 eV.", "A label such as Y1 counts that element's sites, in the structure's order.", "The formation energy is relative to hcp Y (ferromagnetic in r²SCAN, unlike the real metal; the moments lower that metal by about 40 meV per Y atom), hcp Zn and black As (not its usual form).", "Our list of phases has no other structure of this formula, so none was compared."], "caution": "Some of these results are doubtful; see the notes after them.", "values": {"formation_energy_eV_per_atom": -0.983, "energy_above_hull_meV_per_atom": 117, "cohesive_energy_eV_per_atom": 4.13, "band_gap_eV": 0.0, "states_at_fermi_level_per_eV_per_atom": 0.46, "unenhanced_sommerfeld_coefficient_mJ_per_K2_per_mol_of_atoms": 1.08, "density_g_per_cm3": 5.8, "volume_Å3_per_atom": 22.76, "magnetic_order": "antiferromagnetic", "kind_of_order_is_decided_in_this_method": false, "net_moment_μB_per_formula_unit": 0.0, "dimensions_of_bonding": 3, "is_polar": true, "nearest_neighbours_Å": {"Zn–As": 2.66, "Y–Zn": 2.97, "Y–As": 2.98}, "neighbours": {"Y1": "4 As at 2.98 Å, 3 Zn (1 at 2.99 and 2 at 3.21 Å) and 6 Y (2 at 3.69 and 4 at 3.72 Å)", "Y2": "4 Zn at 2.97 Å, 3 As (1 at 3.03 and 2 at 3.18 Å) and 6 Y (2 at 3.69 and 4 at 3.72 Å)", "Zn": "2 As at 2.66 Å (98° apart) and 7 Y (4 at 2.97, 1 at 2.99 and 2 at 3.21 Å)", "As": "2 Zn at 2.66 Å (98° apart) and 7 Y (4 at 2.98, 1 at 3.03 and 2 at 3.18 Å)"}, "lowest_mixture_of_other_formulas": [{"formula": "YAs", "space_group": "Fm-3m", "share_of_atoms": 0.5, "formation_energy_eV_per_atom": -1.816, "structure_is_from": "the Materials Project"}, {"formula": "YZn", "space_group": "Pm-3m", "share_of_atoms": 0.5, "formation_energy_eV_per_atom": -0.385, "structure_is_from": "the Materials Project"}], "energy_above_that_mixture_meV_per_atom": 117}, "structure": {"cell": {"a": 4.011, "b": 4.182, "c": 10.855}, "sites": [["Y", "2a", 0, 0, 0], ["Y", "2b", 0.5, 0, 0.285], ["Zn", "2a", 0, 0, 0.7249], ["As", "2b", 0.5, 0, 0.5643]], "relaxed_in": "r²SCAN", "before_relaxation": {"source": "a calculated one from the Alexandria database", "space_group": "Amm2", "cell": {"a": 4.025, "b": 4.222, "c": 10.862}, "sites": [["Y", "2a", 0, 0, 0], ["Y", "2b", 0.5, 0, 0.283], ["Zn", "2a", 0, 0, 0.7253], ["As", "2b", 0.5, 0, 0.5604]]}}, "notes_on_the_results": {"notes": ["Through its 4 As, Y1 shares edges with 6 Y, and corners with 12 Y (Y–As–Y 76 to 153°). Through its 3 As, Y2 shares edges with 2 Y, and corners with 14 Y (Y–As–Y 76 to 139°). That count leaves out Zn.", "The magnetic order is undecided, since the lowest states are too close to rank with confidence. Only some starts reach its moments, and DFT often gives such a metal moments that the real one lacks, so this one's may not be real."]}, "run_times": {"relaxation_and_ground_state": ["The learned potential PET-MAD, first guess at the structure, which DFT may not use (4 atoms): 16 s on 4 vCPUs (AMD EPYC).", "r²SCAN single point, 10 runs: from 6 s (4 atoms, 420 k-points, light settings) to 37 s (8 atoms, 210 k-points, spin-polarised, light settings) on 4 vCPUs, summing to 2.8 min.", "r²SCAN single point, 3 runs (8 atoms, spin-polarised): from 18 s (240 k-points, light settings) to 1.7 min (1,152 k-points) on 16 vCPUs (Intel Xeon), summing to 2.5 min.", "r²SCAN relaxation (4 atoms, 400 k-points, 6 steps): 14 s on 4 vCPUs (AMD EPYC).", "r²SCAN relaxation, 2 runs (5 steps): 28 s (4 atoms, 2,304 k-points) and 43 s (8 atoms, 200 k-points, spin-polarised) on 16 vCPUs (Intel Xeon).", "r²SCAN single point with band energies (8 atoms, 1,152 k-points, bands at 246 k-points, spin-polarised): 70 s on 16 vCPUs (Intel Xeon).", "Together these used 91 vCPU-minutes."]}}